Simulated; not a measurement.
{"formula": "LaMg2", "space_group": "P6_3/mmc", "property": "surface energy and work function", "of": {"face": "(1 0 -1 1)", "terminations": ["2 Mg, with Mg at 0.38 Å beneath it as cut", "La, with LaMg at 0.81 Å beneath it as cut"]}, "method": {"name": "r²SCAN on a slab", "program": "dft", "known_error": "In our r²SCAN tests, work functions were 0.2 eV too low on average and up to 0.7 (37 faces of 16 crystals), and five elements' mean surface energies within 21% of measurement; compounds' are untested."}, "notes": ["The surface stress is rough: in our test on one face of a metal, it went from 0.8 to 1.9 N/m with the mesh and the thickness.", "The cut breaks 26.6 La–Mg (3.61 to 3.69 Å), 9.8 Mg–Mg (3.07 to 3.17 Å) and 4.2 La–La (3.88 Å) bonds per nm², for the two new faces together.", "The slab's two sides differ, so its energy and stress are their means, and any pair of numbers is in the order of the terminations.", "The slab is bare and stoichiometric. A learned potential (PET-OMat) chose its cut and starting positions, from which r²SCAN relaxed it, with its middle held. A reconstruction may have been missed, and no other thickness was tried.", "The remaining notes are on the crystal's structure and ground state.", "A real form can lie above another if it is made at high pressure or temperature. DFT can also misrank two forms, as r²SCAN puts rutile above anatase, and hcp Co above bcc."], "structure": {"cell": {"a": 6.239, "c": 10.103}, "sites": [["La", "4f", "1/3", "2/3", 0.0708], ["Mg", "2a", 0, 0, 0], ["Mg", "6h", 0.8306, 0.6612, 0.25]], "relaxed_in": "r²SCAN", "starting_structure": "a calculated one from the Materials Project", "slab": {"atoms": 36, "thickness_A": 14.3, "surface_cell": {"a": 6.24, "b": 11.87, "gamma": 74.8}}}, "values": {"mean_surface_energy_J_per_m2": 0.89, "work_function_eV": [3.5, 2.98], "mean_tensile_surface_stress_averaged_over_directions_N_per_m": 0.5, "outer_atoms_move_out_from_slab_middle_A": [{"Mg": -0.14}, {"La": -0.31}]}, "ground_state": {"method": "r²SCAN", "program": "dft", "energy_above_hull_meV_per_atom": 13, "magnetic_order": "none"}, "notes_on_the_results": {"notes": ["Another cut of this face gives 0.88 J/m², as the mean of its two sides.", "Another cut of this face gives 0.87 J/m².", "The remaining notes are on the crystal's structure and ground state.", "The crystal lies 13 meV per atom above another structure of this formula, a measured one (COD 2206344) in space group Fd-3m."]}, "run_times": {"this_property": ["The learned potential PET-OMat, first guess at the structure, which DFT may not use (12 atoms): 10 s on 4 vCPUs (AMD EPYC).", "The learned potential PET-OMat, screening and relaxations of candidate slabs, 3 runs (at most 112 atoms): from 33 s (1 face) to 2.6 min (12 faces) on 16 vCPUs, summing to 4.6 min.", "r²SCAN relaxation in a fixed cell, 7 runs (cell with vacuum): from 25 s (24 atoms, 36 k-points, 4 steps) to 7.0 min (72 atoms, 12 k-points, 7 steps) on 16 vCPUs (AMD EPYC), summing to 20 min.", "r²SCAN single point, 13 runs: from 9 s (12 atoms, 567 k-points) to 3.1 min (72 atoms, 27 k-points, cell with vacuum) on 16 vCPUs (AMD EPYC), summing to 17 min.", "Together these used 11 vCPU-hours.", "These runs were for 7 cuts of its faces together."]}}